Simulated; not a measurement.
{"material": "amorphous Sb₁₂In₁₁Te₇₇", "nominal_atomic_percent": {"In": 11.0, "Sb": 12.0, "Te": 77.0}, "how_its_cells_were_made": "A learned potential (a NEP) cooled 6 melts of about 100 atoms (starting temperature 1200 K) at 0.7 to 2.1 K/ps, under 0.3 GPa, and another, PET-MAD, annealed them. VASP, in r²SCAN+rVV10 without spin, then relaxed each glass's atoms and volume at 0 K. The melts were cooled under a load, which was chosen to bring six trial glasses near their measured densities. So fast a quench leaves more disorder than a real glass has, and the composition may really crystallise or unmix.", "cell": "Number 1 of 6. One cell's values scatter about the glass's.", "atoms_in_the_cell": {"In": 11, "Sb": 11, "Te": 75}, "structure": {"method": "A learned potential's quench, last relaxed in r²SCAN+rVV10 by our DFT code.", "cubic_cell_side_angstrom": 15.086, "positions_angstrom": {"In": [[0.24, 10.33, 1.93], [10.08, 2.79, 3.16], [6.53, 12.84, 4.81], [11.36, 9.68, 1.98], [6.32, 10.69, 8.16], [5.99, 4.45, 2.82], [14.54, 4.08, 7.77], [7.2, 14.58, 8.97], [0.36, 0.18, 8.02], [12.39, 1.22, 10.39], [12.39, 14.15, 2.68]], "Sb": [[1.25, 14.73, 0.59], [8.93, 12.78, 1.31], [8.37, 3.42, 9.74], [7.59, 11.5, 12.07], [1.19, 2.62, 11.96], [11.38, 7.29, 5.59], [7.95, 6.57, 15.04], [6.61, 2.38, 5.96], [2.78, 10.14, 10.95], [3.98, 2.23, 8.97], [14.57, 7.39, 4.5]], "Te": [[5.7, 7.24, 2.6], [11.79, 12.24, 13.03], [4.95, 0.13, 7.17], [1.26, 11.57, 13.02], [7.5, 0.09, 3.38], [13.67, 8.08, 1.64], [8.42, 9.51, 10.09], [1.03, 13.95, 4.69], [5.65, 4.37, 7.76], [10.81, 5.08, 8.99], [2.71, 9.65, 0.78], [0.86, 10.01, 4.71], [1.38, 2.4, 6.68], [3.18, 13.88, 13.73], [6.73, 10.92, 2.62], [8.88, 1.65, 7.65], [12.91, 6.4, 13.1], [11.01, 14.72, 0.22], [14.43, 0.78, 3.62], [9.85, 1.68, 11.6], [2.53, 2.95, 0.68], [3.69, 6.59, 14.35], [3.14, 5.35, 5.6], [6.0, 7.53, 10.94], [6.9, 3.9, 0.19], [12.58, 4.1, 3.47], [4.75, 4.63, 12.6], [7.09, 13.81, 14.46], [2.81, 4.74, 10.57], [9.31, 2.01, 0.5], [4.47, 8.4, 8.82], [5.69, 9.42, 13.05], [0.46, 6.76, 7.45], [6.0, 1.53, 10.94], [9.88, 10.48, 14.78], [8.31, 12.7, 6.98], [2.85, 12.93, 8.03], [5.11, 12.05, 0.47], [1.13, 10.78, 8.69], [14.59, 9.3, 13.12], [4.27, 11.42, 6.13], [4.63, 0.55, 2.21], [10.39, 11.32, 9.21], [8.79, 5.63, 12.46], [14.25, 0.78, 13.79], [9.58, 13.97, 10.62], [9.55, 7.94, 3.29], [5.67, 7.43, 5.39], [10.37, 6.06, 1.29], [14.34, 12.63, 0.75], [3.95, 1.87, 13.48], [13.41, 3.31, 0.86], [13.92, 3.67, 10.56], [7.74, 9.27, 5.92], [1.18, 7.83, 11.46], [13.13, 8.0, 8.2], [11.92, 3.79, 6.74], [13.79, 13.01, 8.25], [11.24, 11.78, 3.82], [5.52, 12.51, 10.42], [11.46, 4.12, 14.12], [3.27, 9.08, 3.5], [3.05, 13.38, 2.8], [9.2, 7.26, 7.43], [10.66, 7.64, 11.88], [3.97, 2.93, 4.12], [10.21, 0.3, 4.49], [12.48, 10.35, 11.12], [12.44, 9.9, 6.08], [8.26, 4.46, 4.54], [13.78, 14.07, 11.65], [1.42, 5.73, 3.38], [1.86, 0.29, 10.44], [12.46, 0.42, 7.69], [1.29, 5.15, 14.59]]}}, "density": {"method": "The volume that VASP's r²SCAN+rVV10 gave after the learned potential's quench.", "known_error": "It was about 4% under the measured density in 32 chalcogenide glasses and films.", "g_per_cm3": 5.89}, "thermal_conductivity": {"method": "Calculated by the harmonic theory of Allen and Feldman, in r²SCAN+rVV10 without spin, by our plane-wave PAW DFT code. That relaxed the cell's atoms again at its volume, to 0.003 eV/Å, and found its force constants by perturbation theory, at 300 eV and Γ. They were interpolated to 4×4×4 wavevectors, with the long-ranged forces of the Born charges. A mode's diffusivity sums its couplings to the others by the heat flux, and we gave that sum's delta function a Gaussian's standard deviation of 0.28 meV, which is four spacings of the lower half of the modes. The modes have Bose–Einstein statistics, and the structure is frozen at every temperature. Anharmonicity, the long free paths of sound waves, any electrons' heat and a film's interfaces are left out.", "known_error": "It usually reads low, and it failed its check on changes. For about 35 chalcogenide glasses and films at room temperature, it gave a median of about 0.75 of the measured value, and 0.6 to 1.15 for eight in ten. Most bulk selenides read about 0.7, as did Ge₂Sb₂Te₅, the best-measured film, while one laboratory's films and two Te-rich glasses mostly read high. It followed the changes among bulk Ge–Ga–Se glasses, but among like tellurides it did worse than assuming none. Other temperatures are unchecked, and many such glasses soften or crystallise below 600 K.", "cautions": ["Some of these results are doubtful; see the notes after them."], "at_300_k_w_per_m_k": 0.152, "along_x_y_and_z_at_300_k_w_per_m_k": [0.161, 0.152, 0.145], "by_temperature_w_per_m_k": {"100 K": 0.143, "150 K": 0.149, "200 K": 0.151, "250 K": 0.152, "300 K": 0.152, "400 K": 0.153, "500 K": 0.153, "600 K": 0.153}, "notes_on_the_results": {"cautions": ["In this cell, the Bragg reflections are near or over our limit for a glass, so there may be some crystalline order."]}}, "dielectric_response": {"method": "Perturbation theory in r²SCAN+rVV10 by our DFT code, on one shifted k-point, with the ions' part from the harmonic modes at Γ. One soft mode can dominate that part in a cell.", "known_error": "These weren't checked against measurements, and defect levels in a quenched cell's gap can inflate them. In 99 chalcogenide cells the electronic constant was a median 6% above that of a method in VASP, and the static one 9%. In this cell, the program warned that the k-points may be too few for this response.", "electronic_dielectric_constant": 20.4, "static_dielectric_constant": 50.2, "mean_born_charges_e": {"In": 3.22, "Sb": 3.82, "Te": -1.03}}, "notes_on_the_results": {"remarks": ["1 of the 6 melts showed Bragg peaks at first, and ended amorphous only when cooled again, faster."]}, "run_times": ["r²SCAN+rVV10 relaxation, perturbation theory with a field and Allen–Feldman sums in our DFT code (97 atoms): 2,893 s on 16 vCPUs (AMD EPYC)."]}